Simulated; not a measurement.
{"formula": "K2AgAs3Se6", "space_group": "P2_1/c", "property": "point defect", "of": {"defect": "Sn on As's site", "site": ["As", "4e", 0.3863, 0.169, 0.5066]}, "method": {"name": "HSE06 supercell at one k-point, with the atoms held where r²SCAN+rVV10 left them after a search in PBEsol, and corrected for its size", "program": "VASP 6.6.1, with our DFT code for the band gap and the permittivities, and pydefect 0.10.1 for the correction"}, "notes": ["Only the nearest neighbours are listed, so longer bonds may be left out.", "The remaining notes are on the crystal's structure and ground state.", "r²SCAN+rVV10 puts Cu's and Ag's filled d levels too high, so such a compound's gap is typically 0.6 to 1.1 eV too narrow, and can close."], "caution": "Some of these results are doubtful; see the notes after them.", "structure": {"cell": {"a": 12.598, "b": 7.504, "c": 17.93, "beta": 127.96}, "sites": [["K", "4e", 0.0846, 0.1175, 0.2399], ["K", "4e", 0.2813, 0.6331, 0.6133], ["Ag", "4e", 0.0266, 0.0097, 0.4269], ["As", "4e", 0.2816, 0.0919, 0.6575], ["As", "4e", 0.3341, 0.558, 0.3699], ["As", "4e", 0.3863, 0.169, 0.5066], ["Se", "4e", 0.0889, 0.2234, 0.056], ["Se", "4e", 0.1527, 0.6924, 0.229], ["Se", "4e", 0.2158, 0.0943, 0.9196], ["Se", "4e", 0.2522, 0.5844, 0.959], ["Se", "4e", 0.3839, 0.2098, 0.8142], ["Se", "4e", 0.4582, 0.2426, 0.6644]], "relaxed_in": "r²SCAN+rVV10", "starting_structure": "a measured one from the Crystallography Open Database"}, "values": {"host_band_gap_eV": 2.14, "stable_charges": [1, 0, -1], "transition_levels": [{"charges": "+1/0", "above_valence_band_eV": 0.32, "below_conduction_band_eV": 1.82}, {"charges": "0/-1", "above_valence_band_eV": 0.71, "below_conduction_band_eV": 1.43}]}, "ground_state": {"method": "r²SCAN+rVV10", "program": "our DFT code", "energy_above_hull_meV_per_atom": 0, "magnetic_order": "none"}, "notes_on_the_results": {"notes": ["Charges from +1 to −1 were calculated, in a supercell of 96 atoms whose images lie 14.7 Å apart. There, at one mean-value k-point, away from Γ, VASP relaxed eleven defect structures with PBEsol, and then, with r²SCAN+rVV10, the best at each charge that the defect held. A relaxation stops, often at its first step in the second functional, once it is predicted to gain under 4 meV more in the first or 8 meV in the second, and that gain is counted. One that runs out of steps may have up to 50 meV left. The size correction (after Kumagai and Oba) uses a static permittivity of 8.9 to 11.8 by axis. Of three sites it is on the one that is lowest at a charge of −1, by 0.02 and 0.11 eV in PBEsol. Its other charges were started only there, and on another site its levels may differ.", "VASP then ran HSE06 on four of the defect's structures and on the perfect cell, with the atoms held. Those are the states that were stable in r²SCAN or might become so, and the hybrid hasn't tested any other charge. The valence-band top is the perfect cell's highest level, moved by r²SCAN's step from its k-point to the true top, and the gap of 2.1 eV is HSE06's by our DFT code.", "As the Fermi level rises through the gap, the defect's charge goes from +1 to 0, then −1. (+1/0) lies 0.32 eV above the valence-band top and 1.82 eV below the conduction-band bottom. (0/−1) lies 0.71 eV above the valence-band top and 1.43 eV below the conduction-band bottom.", "Counting from the valence-band top, the study from r²SCAN+rVV10's energies, in the same gap, has (+1/0) at 0.34 eV; (0/−1) at 0.70 eV.", "At a charge of −1, it has 3 Se at 2.60 to 2.77 Å, where As had 3 Se at 2.33 to 2.47 Å, and lies 0.4 Å off the site. At a charge of 0, with one unpaired electron and 50% of the atoms' spin on one Sn and one Se, it has 3 Se at 2.54 to 2.67 Å, where As had 3 Se at 2.33 to 2.47 Å. At a charge of +1, it has 3 Se at 2.52 to 2.60 Å, where As had 3 Se at 2.33 to 2.47 Å, and lies 0.3 Å off the site."], "on_the_method": {"known_error": "Twenty donors' levels were 0.13 eV from measured ones on average, but the eight deeper than 0.1 eV were 0.3 off and the worst 1.2."}}, "run_times": {"this_property": ["Our DFT code, r²SCAN single point, 2 runs (48 atoms): 25 s (12 k-points) and 40 s (32 k-points) on 16 vCPUs (Intel Xeon).", "Our DFT code, r²SCAN single point with band energies, 4 runs (48 atoms): from 31 s (18 k-points, bands at 4 k-points) to 2.2 min (12 k-points, bands at 55 k-points) on 16 vCPUs, summing to 5.6 min.", "Our DFT code, HSE06 single point with band energies (48 atoms, 4 k-points, bands at 3 k-points): 1.8 h on 32 vCPUs (Intel Xeon).", "Our DFT code, r²SCAN DFPT Γ-point phonons, permittivity and Born charges with their ground state (48 atoms, 12 k-points, further k-points of its own for the field's response): 22 min on 16 vCPUs (Intel Xeon).", "pydefect, finite-size charge corrections, 19 runs: 2 to 6 s each on 4 vCPUs, summing to 59 s.", "Its runs, timed or not, include those on the perfect crystal, and the semilocal search for the defect's structures."]}}